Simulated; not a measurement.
{"formula": "NbC", "space_group": "Fm-3m", "property": "dilute substitutional solute", "of": {"solute": "V", "on_the_site_of": "Nb"}, "method": {"name": "r²SCAN supercell, relaxed in a fixed cell and corrected for its strain", "program": "dft", "known_error": "In pure non-magnetic metals, plain r²SCAN missed 22 measured heats of solution by 0.13 eV on average and up to 0.5, 32 changes of volume by 0.6 Å³ and up to 3.8, with transition metals' the worst, and 18 bindings with a vacancy by 0.07 eV and up to 0.2, and all three heats at saturation were 0.3 to 0.7 eV too high; no compound was checked."}, "notes": ["One atom of V took the place of one of Nb in a supercell of 54 atoms that repeats every 9.5 Å, and the atoms were relaxed in the fixed cell."], "structure": {"cell": {"a": 4.482}, "sites": [["Nb", "4a", 0, 0, 0], ["C", "4b", 0.5, 0.5, 0.5]], "relaxed_in": "r²SCAN", "starting_structure": "a measured one from the Crystallography Open Database"}, "values": {"replaces": "Nb", "heat_of_solution_from_its_element_eV": -0.75, "chemical_potential_of_the_replaced_atom_for_that_heat_from_its_element_eV": -1.29, "heat_of_solution_at_saturation_eV": 0.47, "change_of_volume_Å3_per_solute_atom": -2.9, "solute_moment_μB": 1.0}, "ground_state": {"method": "r²SCAN", "program": "dft", "energy_above_hull_meV_per_atom": 7, "magnetic_order": "none"}, "notes_on_the_results": {"notes": ["Its heat of solution on Nb is −0.75 eV, counted from bcc V (space group Im-3m), so dissolving it gives off heat. That is for the growth of the host that favours the solute most, with a chemical potential, counted from the element at 0 K, of −1.29 eV for Nb, in equilibrium with elemental C and solid Nb₆C₅ (structure by analogy). At saturation the heat on Nb is 0.47 eV, with chemical potentials, counted from the elements at 0 K, of −1.21 eV for V and −1.29 eV for Nb, in equilibrium with solid Nb₆C₅ (structure by analogy) and solid V₆C₅ from the Materials Project. That heat depends on how stable solid Nb₆C₅ really is, for which only a predicted structure was used. The higher the heat at saturation, the less dissolves there. The other elements' sites weren't calculated, and may be cheaper.", "Relaxing moves the nearest atoms: 6 C by 0.02 Å inwards. The V stays on the site, and as nearest neighbours has 6 C at 2.22 Å. By the cell's stress and the host's bulk modulus, each atom of V would shrink the crystal by 2.9 Å³, or 26% of a mean atom's volume. The V has a moment of 1.00 μB. A real solute's may fluctuate or be screened, which this calculation can't show, and its size and heat depend on it. The cell has a net moment of 0.98 μB, along the solute's.", "No site between the atoms was calculated. The cell was relaxed again after the V had been pushed 0.3 Å off its place, so that no symmetry could hold it. That gained no more than 0.02 eV. A lower form may still have been missed. Zero-point motion and the entropy of vibrations are left out."]}, "run_times": {"this_property": ["Choice of a supercell: 3 s on 16 vCPUs (Intel Xeon).", "r²SCAN single point (2 atoms, 18×18×18 k-mesh): 5 s on 4 vCPUs (AMD EPYC).", "r²SCAN single point, 2 runs (2 atoms, 18×18×18 k-mesh): 5 s each on 4 vCPUs (AMD EPYC).", "r²SCAN single point, 2 runs (54 atoms, spin-polarised): 11 s (3×3×3 k-mesh) and 39 s (6×6×6 k-mesh) on 16 vCPUs (AMD EPYC).", "r²SCAN relaxation in a fixed cell, 4 runs (54 atoms, 3×3×3 k-mesh): from 12 s (7 steps) to 2.5 min (spin-polarised, 7 steps) on 16 vCPUs (AMD EPYC), summing to 3.1 min.", "Together these used 65 vCPU-minutes.", "Its runs, timed or not, include those on the perfect crystal, but not any shared ones behind its elements' energies and its competing phases."]}}